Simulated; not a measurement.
{"formula": "Sr2BiFeO6", "space_group": "P2_1/c", "property": "band gap and magnetic moments under pressure", "method": {"name": "r²SCAN+U (U = 2.5 eV on Fe), from cells of slightly less and more volume with the shape and atoms relaxed, at 0 K", "program": "dft", "known_error": "In our tests of r²SCAN on nine mostly stiff crystals without moments, the gap's dE/d ln V was on average 1.0 eV from the measured one and its dE/dP 7 meV per GPa, though a soft crystal's error per GPa can be many times that, and those tests say nothing of a magnet's slopes."}, "notes": ["The slopes leave out spin–orbit coupling, which can change them.", "The remaining notes are on the crystal's structure and ground state.", "In our tests on oxides, the gap in r²SCAN with a U missed measured ones by 0.5 eV on average, and was about as often too wide as too narrow.", "r²SCAN+U can choose the wrong magnetic order, or give one to a crystal that really has none."], "values": {"gap_slope_with_pressure_meV_per_GPa": 7.1, "gap_slope_with_log_volume_eV": -1.03, "least_direct_gap_slope_with_log_volume_eV": -3.1, "log_moment_slope_with_log_volume": 0.02, "hydrostatic_bulk_modulus_GPa": 146}, "structure": {"cell": {"a": 5.726, "b": 5.735, "c": 9.886, "beta": 125.24}, "sites": [["Sr", "4e", 0.2567, 0.0287, 0.7507], ["Bi", "2a", 0, 0, 0], ["Fe", "2d", 0.5, 0, 0.5], ["O", "4e", 0.1898, 0.013, 0.2559], ["O", "4e", 0.2571, 0.7122, 0.0349], ["O", "4e", 0.3237, 0.2223, 0.0354]], "relaxed_in": "r²SCAN+U (U = 2.5 eV on Fe)", "starting_structure": "a calculated one from the Alexandria database"}, "ground_state": {"method": "r²SCAN+U", "program": "dft", "energy_above_hull_meV_per_atom": 0, "band_gap_eV": 1.15, "band_gap_with_spin_orbit_eV": 1.17, "magnetic_order": "antiferromagnetic"}, "notes_on_the_results": {"notes": ["With 2% less and more volume (steps of 0.02 in ln V), and the shape and atoms relaxed, in the same magnetic order, the pressure changes by +3.05 and −2.78 GPa, which is a bulk modulus of 146 GPa. Each 1% of volume changes a by 0.31%, b by 0.37% and c by 0.32%, and the angles too.", "The r²SCAN+U gap changes by +20 meV when squeezed and by −21 meV when stretched, so dE/d ln V is −1.03 eV and dE/dP is 7.1 meV per GPa.", "The least direct gap changes by +63 meV when squeezed and by −61 meV when stretched, so its dE/d ln V is −3.10 eV and its dE/dP is 21.2 meV per GPa.", "The integral of the spin density's size, which is 0.48 μB per atom, changes by −0.04% when squeezed and by +0.04% when stretched, so d ln m/d ln V is 0.02."]}, "run_times": {"this_property": ["r²SCAN+U relaxation in a fixed cell, 9 runs (20 atoms, 150 k-points, spin-polarised): from 36 s (2 steps) to 85 s (4 steps) on 16 vCPUs (AMD EPYC), summing to 8.4 min.", "r²SCAN+U single point with band energies, 3 runs (20 atoms, 150 k-points, bands at 83 k-points, spin-polarised): 34 to 41 s each on 16 vCPUs (AMD EPYC), summing to 1.9 min.", "Together these used 2.8 vCPU-hours."]}}